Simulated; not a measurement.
{"formula": "Tl3Pm2TbTe6", "space_group": "C2/m", "property": "effective masses", "method": {"name": "r²SCAN+rVV10 without spin–orbit coupling or phonons, as the bare bands' conductivity masses, averaged over each edge's carriers at 300 K", "program": "Our DFT code and BoltzTraP2 26.3.1", "known_error": "We have no test with 4f electrons in the core, and in our tests against HSE06 with spin–orbit coupling, r²SCAN's mean masses were 8% off for the electrons of 12 semiconductors and 13% off for the holes of nine, which were mostly too light."}, "notes": ["A carrier's mass is the harmonic mean over directions.", "The distance to the next band is the least at one k-point, among the states within 0.1 eV of the edge.", "Spin–orbit coupling on its heavy atoms can change the masses markedly.", "Real 4f levels, which are left out, can lie within the gap, and then take the place of a band edge.", "Coordinates of k are in the reciprocal axes of the conventional cell.", "The remaining notes are on the crystal's structure and ground state.", "Pm and Tb are calculated as trivalent, with their 4f electrons held in the core, so those moments and levels are left out. Their PAW files are pslibrary's, regenerated with an added f projector that was set by agreement with VASP.", "Without spin–orbit coupling, a narrow gap in r²SCAN+rVV10 of a compound of Sb, Te, Hg or Tl can be too wide as well as too narrow.", "With spin–orbit coupling a gap in r²SCAN+rVV10 is usually too narrow, so it needn't be nearer the real one than the gap without.", "The ground state's values with spin–orbit coupling are our DFT code's without it, plus the changes that VASP finds in r²SCAN, since our DFT code can't add it with our PAW files that hold 4f electrons in the core."], "caution": "The crystal's structure or ground state is in some doubt; see the notes after the results.", "values": {"electron_mass_mₑ": 0.58, "electron_masses_by_direction_mₑ": {"along a": 0.4, "along b": 0.42, "normal to the ab plane": 4.2}, "electron_density_of_states_mass_mₑ": 2.3, "effective_density_of_conduction_states_at_300_K_per_cm3": 8.9e+19, "conduction_bottom_at": "zone-boundary point k = (0.5, 0.5, −0.5)", "distance_to_the_next_conduction_band_eV": 0.13, "hole_mass_mₑ": 0.22, "hole_masses_by_direction_mₑ": {"normal to the ab plane": 0.18, "along a": 0.25, "along b": 0.25}, "hole_density_of_states_mass_mₑ": 0.21, "effective_density_of_valence_states_at_300_K_per_cm3": 2.5e+18, "valence_top_at": "zone-boundary point k = (0, 0, 0.5)", "distance_to_the_next_valence_band_eV": 0.9}, "structure": {"cell": {"a": 7.748, "b": 13.419, "c": 8.484, "beta": 107.72}, "sites": [["Tl", "2a", 0, 0, 0], ["Tl", "4g", 0, 0.3315, 0], ["Pm", "4h", 0, 0.1664, 0.5], ["Tb", "2d", 0, 0.5, 0.5], ["Te", "4i", 0.2457, 0, 0.7212], ["Te", "8j", 0.2371, 0.3359, 0.7194]], "relaxed_in": "r²SCAN+rVV10", "starting_structure": "a calculated one from the Alexandria database"}, "ground_state": {"method": "r²SCAN+rVV10", "program": "our DFT code", "energy_above_hull_meV_per_atom": 1, "magnetic_order_without_4f_moments": "none"}, "notes_on_the_results": {"notes": ["The remaining notes are on the crystal's structure and ground state.", "The ground state's band edges weren't searched for again with spin–orbit coupling, so its gap with that may be too wide."]}, "run_times": {"this_property": ["Our DFT code, r²SCAN+rVV10 single point with band energies, 6 runs (12 atoms, 63 k-points): from 17 s (bands at 46 k-points) to 64 s (bands at 320 k-points) on 16 vCPUs (Intel Xeon), summing to 4.3 min.", "BoltzTraP2, band interpolation and Boltzmann transport (12 atoms, 4 bands, 723 irreducible k-points): 30 s on 4 vCPUs (AMD EPYC).", "Together these used 70 vCPU-minutes."]}}